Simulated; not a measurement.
{"formula": "Cs3Pr2SmTe6", "space_group": "C2/m", "property": "refractive index and optical absorption", "method": {"name": "r²SCAN+rVV10 by independent particles, moved to HSE06's gap, without excitons, local fields, phonons or spin–orbit coupling", "program": "our DFT code", "known_error": "We have no test with 4f electrons held in the core, and in our tests on 54 other crystals with direct gaps over 1.2 eV, it missed the refractive index measured below the gap by 3% on average."}, "notes": ["If p, d or f levels of Te form a band edge, spin–orbit coupling mixes them, which can brighten a weak or forbidden transition, though not one that parity forbids. The 4f electrons of Pr and Sm are held in the core, so every transition from or to them is missing, and the real crystal can absorb light below these onsets.", "The onsets share the error of HSE06's gap. In our tests on six semiconductors with 4f electrons in the core, HSE06's gap was narrower than the measured one, mostly an edge of absorption, by 0.35 eV on average and by up to 0.6.", "Coordinates of k are in the reciprocal axes of the conventional cell.", "The remaining notes are on the crystal's structure and ground state.", "Pr and Sm are calculated as trivalent, with their 4f electrons held in the core, so those moments and levels are left out. Their PAW files are pslibrary's, regenerated with an added f projector that was set by agreement with VASP.", "Sm's empty 4f level may really lie below the conduction band, and narrow the gap.", "The gap in r²SCAN+rVV10 is typically 20 to 30% too narrow, by our tests.", "With spin–orbit coupling a gap in r²SCAN+rVV10 is usually too narrow, so it needn't be nearer the real one than the gap without.", "The ground state's values with spin–orbit coupling are our DFT code's without it, plus the changes that VASP finds in r²SCAN, since our DFT code can't add it with our PAW files that hold 4f electrons in the core."], "caution": "Some of these results are doubtful; see the notes after them.", "values": {"refractive_index_at_long_wavelengths": 2.48, "electronic_permittivity": 6.13, "refractive_index_at_589_nm": 2.81, "refractive_index_at_589_nm_by_polarisation": {"perpendicular to the ab plane": 2.63, "along b": 2.9, "along a": 2.9}, "birefringence_at_long_wavelengths": 0.132, "birefringence_at_589_nm": 0.261, "abbe_number": null, "onset_of_direct_absorption_at_1_per_μm_eV": 2.59, "onset_above_band_gap_eV": 0.7, "onset_of_direct_absorption_at_10_per_μm_eV": 2.7, "direct_absorption_at_589_nm_per_μm": 0, "efficiency_of_an_ideal_solar_cell_0.5_μm_thick_by_direct_absorption_percent": 7.6}, "structure": {"cell": {"a": 8.015, "b": 13.883, "c": 9.275, "beta": 106.74}, "sites": [["Cs", "2a", 0, 0, 0], ["Cs", "4g", 0, 0.3316, 0], ["Pr", "4h", 0, 0.1665, 0.5], ["Sm", "2d", 0, 0.5, 0.5], ["Te", "4i", 0.2376, 0, 0.6979], ["Te", "8j", 0.2299, 0.3357, 0.6971]], "relaxed_in": "r²SCAN+rVV10", "starting_structure": "a calculated one from the Alexandria database"}, "ground_state": {"method": "r²SCAN+rVV10", "program": "our DFT code", "energy_above_hull_meV_per_atom": 1, "magnetic_order_without_4f_moments": "none"}, "notes_on_the_results": {"notes": ["Every transition is moved up by 0.42 eV, which makes the least direct gap 2.42 eV, as in HSE06. The band gap in HSE06 is 1.89 eV, and without phonons nothing is absorbed between the two.", "The transition across r²SCAN+rVV10's least direct gap, at a point near k = (0.5, 0.34, −0.45), is forbidden or nearly so: its Kane energy 2|p|²/m is under 0.01 eV. The first transition at that point whose mean Kane energy is 1 eV or more lies 0.24 eV higher.", "The polarisations' onsets lie close together: their spread, from where one reaches 1 per μm to where all do, is 0.07 eV.", "Up to 9 eV, the mean ε₂, smoothed by 0.1 eV, has peaks of 9.9 at 3.1 eV and 8.9 at 5.1 eV.", "The mean index rises by 0.5539 from 656 to 486 nm, for an Abbe number of 3.3, which doesn't count, since the crystal absorbs at or near those wavelengths.", "Sunlight (AM1.5G) offers 17.3 mA/cm² above the band gap of 1.89 eV, of which a film 500 nm thick on a mirror, with no reflection at its front, absorbs 5.3 by direct transitions. With only the radiative loss of a perfect absorber with that gap, a film's efficiency would be 7.6%. With so indirect a gap a real film also absorbs with a phonon's help, as silicon does, and could be far more efficient.", "Spin–orbit coupling, which is left out, narrows the least direct gap by an estimated 0.12 eV, and may move the onsets by as much.", "The remaining notes are on the crystal's structure and ground state.", "The ground state's band edges weren't searched for again with spin–orbit coupling, so its gap with that may be too wide."]}, "run_times": {"this_property": ["Our DFT code, HSE06 single point with band energies (12 atoms, 3×3×3 k-mesh, bands at 7 k-points): 4.6 min on 16 vCPUs (Intel Xeon).", "Our DFT code, r²SCAN+rVV10 single point with independent-particle optics (12 atoms, 40 k-points, 20-point k-mesh for the optics, 176 bands, k·p interpolation between the k-points): 4.2 min on 4 vCPUs (Intel Xeon).", "Our DFT code, r²SCAN+rVV10 single point with independent-particle optics (12 atoms, 40 k-points, 1 k-point for the optics, 42 empty bands): 79 s on 4 vCPUs (Intel Xeon).", "Together these used 95 vCPU-minutes."]}}